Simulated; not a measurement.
{"formula": "GeS2", "space_group": "I-42d", "property": "band gap's change with temperature", "method": {"name": "the non-adiabatic theory of Allen, Heine and Cardona, with r²SCAN's electrons and harmonic phonons from displaced atoms in a supercell, and a learned potential's thermal expansion", "program": "VASP 6.6.1, with our DFT code for the Born charges, the electronic permittivity and the expansion's effect on the gap; UPET 0.3.1 for the learned potentials; phonopy 4.13.0 to test the phonons; and our own scripts for the force constants, the longest polar waves, Fröhlich's estimate and the expansion", "known_error": "In our tests on tetrahedral group IV, III–V and II–VI semiconductors, 12 slopes near 300 K were typically 12% off measurement, mostly too gentle, and 15 zero-point shifts 40% off (most against the values in Miglio et al., arXiv:2011.12765), mostly too large in size, but other crystals may err far more: in LiH the method missed nearly all of the gap's measured fall from 0 to 300 K."}, "notes": ["Each shift, and each change of the cell, is from the static crystal, whose atoms are at rest. A band edge's shift is positive upward in energy. The edges' wave vectors are the ground state's, and a real or warm crystal may order its valleys otherwise. Excitons, spin–orbit coupling and the phonons' anharmonicity are left out.", "The thermal expansion is by the quasi-harmonic approximation to first order, in the learned potential PET-OMAD, on a structure that the potential relaxed and DFT didn't. Its strains are put on the cell that is given, and DFT gives their effect on the gap.", "Such potentials' expansions are typically 10 to 20% off measurement, and sometimes far more, and they often err on which axis expands more.", "The phonons were calculated in one supercell, of 96 atoms and with one wave vector for its electrons, and interpolated to a mesh of 14×14×14, with a correction for longer polar waves.", "A broadening of the levels by 20 meV leaves the polar phonons' part of the slope unsure by about 20%, and usually too steep.", "The interpolation has the atoms' dipoles but not their quadrupoles, which overstates the piezoelectric coupling to sound, and can steepen the gap's fall by a few hundredths of a meV/K.", "Fröhlich's binding, αħω, is what the field of the polar phonons alone would give a carrier at its band edge, and is only for comparison. Its mass is the square of the mean of √m over directions and over the edge's bands, a polar phonon's energy from the edge.", "A band edge's k is in the reciprocal vectors of the cell that is given.", "The gap at 300 K is the ground state's gap plus the shift, so it has that gap's error.", "The remaining notes are on the crystal's structure and ground state.", "The measured crystal that matches it was made under high pressure, and may be only metastable at normal pressure.", "A real form can lie above another if it is made at high pressure or temperature. DFT can also misrank two forms, as r²SCAN puts rutile above anatase, and hcp Co above bcc.", "The gap in r²SCAN is typically 20 to 30% too narrow, by our tests."], "caution": "Some of these results are doubtful; see the notes after them.", "structure": {"cell": {"a": 5.676, "c": 9.018}, "sites": [["Ge", "4a", 0, 0, 0], ["S", "8d", 0.2283, 0.25, 0.125]], "relaxed_in": "r²SCAN", "starting_structure": "a measured one from the Crystallography Open Database"}, "values": {"slope_at_300_K_meV_per_K": -0.94, "zero_point_shift_meV": -227, "shift_at_300_K_meV": -392, "change_from_0_to_300_K_meV": -165, "band_gap_at_300_K_in_r²SCAN_eV": 2.57, "by_vibrations_at_a_fixed_lattice": {"slope_at_300_K_meV_per_K": -1.08, "zero_point_shift_meV": -243, "shift_at_300_K_meV": -451}, "by_thermal_expansion": {"slope_at_300_K_meV_per_K": 0.14, "zero_point_shift_meV": 16, "shift_at_300_K_meV": 59}, "valence_edge_at_a_fixed_lattice": {"at": "Γ", "slope_at_300_K_meV_per_K": 0.34, "zero_point_shift_meV": 73, "shift_at_300_K_meV": 142}, "conduction_edge_at_a_fixed_lattice": {"at": "a point near k = (0, 0, 0.92)", "slope_at_300_K_meV_per_K": -0.74, "zero_point_shift_meV": -170, "shift_at_300_K_meV": -309}, "frohlich_coupling": {"hole": 1.1, "electron": 1.4}, "frohlich_binding_meV": {"hole": 39, "electron": 51}, "frohlich_mass_m_e": {"hole": 0.76, "electron": 1.3}, "mean_electronic_permittivity": 5.3, "mean_static_permittivity": 8.1, "mean_polar_phonon_meV": 35, "mean_phonon_meV": 29, "rms_displacement_along_one_axis_pm": {"S": {"0 K": 5.7, "300 K": 12.3}, "Ge": {"0 K": 4.3, "300 K": 10.5}}, "volume_change_in_a_learned_potential_percent": {"0 K": 0.7, "300 K": 2.54}, "axes_change_at_300_K_in_a_learned_potential_percent": {"a": 1.49, "c": -0.45}}, "measured": ["Measured on GeS2 (phase not stated): band gap 3.4 eV.", "Measured on GeS2 (amorphous): optical gap 3.2 eV (298 K, approximate)."], "ground_state": {"method": "r²SCAN", "program": "our DFT code", "energy_above_hull_meV_per_atom": 7, "band_gap_eV": 2.96, "magnetic_order": "none"}, "notes_on_the_results": {"notes": ["A second learned potential, PET-MAD, gives its own expansion, likewise of a structure that it relaxed, which moves the gap by +8 meV at 0 K and +18 meV at 300 K, with a slope of +0.047 meV/K.", "Halving that mesh moves the shifts at 0 and 300 K by 17 and 2 meV, and the slope by 0.08 meV/K.", "Another valley lies close to the valence edge, and may shift differently.", "In VASP's runs for the vibrations, the gap between the wave vectors of the ground state's edges is 2.97 eV before any shift.", "The remaining notes are on the crystal's structure and ground state.", "Its volume ends 6% larger than in the measured structure from which it began, which is beyond the usual error.", "The crystal lies 7 meV per atom above another structure of this formula, a measured one (COD 2106673) in space group P2_1/c, whose strongest bonds, judged by their lengths, form layers."]}, "run_times": {"this_property": ["Our DFT code, r²SCAN single point, 8 runs (6 atoms): from 6 s (75 k-points) to 8 s (245 k-points) on 4 vCPUs (AMD EPYC), summing to 56 s.", "Our DFT code, r²SCAN DFPT permittivity and Born charges with their ground state (6 atoms, 75 k-points, further k-points of its own for the field's response): 9 s on 4 vCPUs (AMD EPYC).", "The learned potential PET-OMAD, relaxation, and quasi-harmonic phonons in supercells (6-atom unit cell): 71 s on 4 vCPUs (Intel Xeon).", "Our DFT code, r²SCAN single point with band energies, 11 runs (6 atoms, 75 k-points): from 5 s (bands at 1 k-point) to 8 s (bands at 40 k-points) on 4 vCPUs (AMD EPYC), summing to 75 s.", "The learned potential PET-MAD, relaxation, and quasi-harmonic phonons in supercells (6-atom unit cell): 99 s on 4 vCPUs (Intel Xeon)."]}}